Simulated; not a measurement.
{"formula": "Cu2CdGeS4", "space_group": "Pmn2_1", "property": "point defect", "of": {"defect": "S vacancy", "site": ["S", "4b", 0.2304, 0.8449, 0.863]}, "method": {"name": "HSE06 supercell at one k-point, with the atoms held where r²SCAN left them after a search in PBEsol, and corrected for its size", "program": "VASP 6.6.1, with our DFT code for the band gap and the permittivities, and pydefect 0.10.1 for the correction", "known_error": "Seven anion vacancies' levels were 0.5 eV from measured ones on average."}, "notes": ["VASP then ran HSE06 on one of the defect's structures and on the perfect cell, with the atoms held. Those are the states that were stable in r²SCAN or might become so, and the hybrid hasn't tested any other charge. The valence-band top is the perfect cell's highest level, moved by r²SCAN's step from its k-point to the true top, and the gap of 1.7 eV is HSE06's by our DFT code.", "The remaining notes are on the crystal's structure and ground state.", "r²SCAN puts Cu's and Ag's filled d levels too high, so such a compound's gap is typically 0.6 to 1.1 eV too narrow, and can close."], "caution": "Some of these results are doubtful; see the notes after them.", "values": {"host_band_gap_eV": 1.67, "stable_charges": [0], "further_charges_may_be_stable": true, "transition_levels": []}, "structure": {"cell": {"a": 7.698, "b": 6.536, "c": 6.293}, "sites": [["Cu", "4b", 0.2494, 0.172, 0], ["Cd", "2a", 0, 0.3423, 0.498], ["Ge", "2a", 0, 0.6776, 0.9958], ["S", "2a", 0, 0.3451, 0.9027], ["S", "2a", 0, 0.7047, 0.3523], ["S", "4b", 0.2304, 0.8449, 0.863]], "relaxed_in": "r²SCAN", "starting_structure": "a measured one from the Crystallography Open Database"}, "ground_state": {"method": "r²SCAN", "program": "our DFT code", "energy_above_hull_meV_per_atom": 0, "magnetic_order": "none"}, "notes_on_the_results": {"notes": ["Charges from +2 to 0 were calculated, in a supercell of 64 atoms whose images lie 11.9 Å apart. There, at one mean-value k-point, away from Γ, VASP relaxed eight defect structures with PBEsol, and then, with r²SCAN, the best at each charge that the defect held. A relaxation stops, often at its first step in the second functional, once it is predicted to gain under 4 meV more in the first or 8 meV in the second, and that gain is counted. One that runs out of steps may have up to 50 meV left. The size correction (after Kumagai and Oba) uses a static permittivity of 9.8 to 10.7 by axis. Of three sites it is on the one that is lowest at a charge of +2, by 0.10 and 0.19 eV in PBEsol. Its other charges were started only there, and on another site its levels may differ.", "The defect is neutral at every Fermi level, with no level found in the gap. No positive state was found to be stable in the gap. No negative state was found to be stable in the gap.", "Counting from the valence-band top, the study from r²SCAN's energies, in the same gap, has no level in the gap.", "At a charge of 0, its nearest Ge (at first 2.24 Å away) moves about 0.4 Å inwards, its 2 nearest Cu (at first 2.30 Å away) move about 0.55 Å outwards, and its nearest Cd (at first 2.55 Å away) moves about 0.45 Å inwards.", "No run was made at a negative charge, since the search stops where PBEsol shows no level of the defect's own for more electrons, so such a state isn't ruled out."]}, "run_times": {"this_property": ["Our DFT code, r²SCAN single point (16 atoms, 36 k-points): 9 s on 4 vCPUs (AMD EPYC).", "Our DFT code, HSE06 single point (16 atoms, 54 k-points): 75 s on 16 vCPUs (AMD EPYC).", "Our DFT code, r²SCAN single point with band energies (16 atoms, 64 k-points, bands at 4 k-points): 14 s on 4 vCPUs (AMD EPYC).", "Our DFT code, r²SCAN DFPT Γ-point phonons, permittivity and Born charges with their ground state (16 atoms, 72 k-points, 504-point k-mesh for the density and further k-points of its own for the field's response): 3.0 min on 16 vCPUs (AMD EPYC).", "pydefect, finite-size charge corrections, 5 runs: 2 to 3 s each on 4 vCPUs (AMD EPYC), summing to 11 s.", "Its runs, timed or not, include those on the perfect crystal, and the semilocal search for the defect's structures."]}}